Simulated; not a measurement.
{"formula": "CsH5P2O6", "space_group": "C2/c", "property": "phonon spectrum", "method": {"name": "harmonic phonons by finite displacements in r²SCAN", "program": "Our DFT code for the forces and phonopy 4.13 for the dynamical matrices, with our own scripts for the force constants, their interpolation and the sums", "known_error": "In our tests of r²SCAN, 11 of 136 crystals with a measured structure had an imaginary mode, and in 7 crystals whose lowest mode was at 20i to 73i cm⁻¹, VASP's lay within 9 cm⁻¹ of it. Those tests had phonopy's usual interpolation, and not this one, which hasn't been tested against measurement. It's least sure for the softest sound waves, which it can make too stiff or too soft, above all in layers, chains or molecules."}, "notes": ["The force constants are from frozen waves at 6 distinct wavevectors, on a superlattice that is at least 13 Å across.", "The LO–TO splitting is from Born charges and ε∞ found by perturbation theory in our DFT code with r²SCAN.", "The optical frequencies at Γ are without the shift of the longitudinal modes.", "The zone's boundary is listed only where a wave doubles the cell.", "A negative frequency is an imaginary one.", "Wavevectors q are in the reciprocal axes of the conventional cell. After ≡ comes the shortest equivalent one.", "The remaining notes are on the crystal's structure and ground state.", "The gap in r²SCAN is typically 20 to 30% too narrow, by our tests."], "caution": "Some of these results are doubtful; see the notes after them.", "values": {"has_imaginary_modes": true, "most_imaginary_frequency_cm-1": -479, "most_imaginary_at": "q = (1, 0, 0) ≡ (0, 1, 0)", "highest_frequency_cm-1": 2824, "optical_frequencies_at_gamma_cm-1": [-415, -106, 36, 44, 49, 57, 62, 65, 68, 75, 75, 78, 84, 86, 86, 105, 107, 112, 126, 129, 150, 161, 208, 211, 222, 230, 247, 365, 385, 406, 434, 444, 454, 459, 503, 509, 516, 541, 551, 597, 597, 910, 917, 932, 935, 939, 941, 953, 953, 1005, 1005, 1007, 1014, 1023, 1028, 1029, 1031, 1070, 1071, 1100, 1120, 1152, 1156, 1166, 1179, 1207, 1216, 1287, 1302, 1308, 1308, 1392, 1401, 2480, 2481, 2484, 2488, 2691, 2693, 2777, 2797], "highest_longitudinal_frequency_at_gamma_cm-1": 2824, "frequencies_at_zone_boundary_cm-1": {"q = (1, 0, 0) ≡ (0, 1, 0)": [-479, -74, 20, 24, 40, 46, 48, 49, 52, 63, 67, 67, 70, 73, 76, 83, 86, 94, 107, 107, 108, 130, 138, 152, 152, 216, 217, 230, 235, 361, 390, 407, 410, 429, 445, 465, 499, 517, 520, 522, 528, 566, 596, 598, 914, 915, 930, 935, 943, 949, 951, 955, 1004, 1004, 1012, 1014, 1023, 1029, 1030, 1035, 1071, 1076, 1104, 1114, 1155, 1157, 1176, 1188, 1210, 1218, 1293, 1302, 1303, 1318, 1392, 1400, 2478, 2482, 2487, 2488, 2689, 2697, 2783, 2818], "q = (1/2, 1/2, 0)": [-415, 13, 24, 26, 34, 40, 49, 52, 57, 66, 68, 70, 75, 78, 79, 81, 84, 94, 108, 109, 110, 128, 134, 153, 158, 213, 222, 230, 234, 358, 383, 407, 421, 440, 442, 456, 496, 511, 514, 539, 556, 595, 597, 758, 916, 919, 930, 939, 940, 948, 950, 950, 1005, 1007, 1010, 1012, 1024, 1025, 1035, 1049, 1066, 1074, 1107, 1124, 1153, 1159, 1168, 1174, 1222, 1225, 1284, 1295, 1315, 1326, 1393, 1402, 2479, 2483, 2487, 2487, 2690, 2695, 2792, 2802], "q = (1/2, 1/2, 1/2)": [-363, -227, 33, 39, 40, 41, 50, 52, 54, 59, 65, 65, 68, 75, 80, 83, 88, 88, 101, 101, 105, 116, 124, 126, 137, 137, 243, 252, 256, 289, 370, 374, 412, 413, 450, 456, 473, 505, 509, 518, 526, 544, 597, 598, 914, 915, 932, 938, 940, 944, 946, 951, 1005, 1006, 1011, 1012, 1028, 1028, 1029, 1031, 1085, 1089, 1104, 1108, 1151, 1156, 1168, 1173, 1221, 1225, 1298, 1298, 1319, 1321, 1400, 1405, 2480, 2481, 2486, 2488, 2742, 2754, 2763, 2799], "q = (1, 0, 1/2)": [-244, -244, 38, 38, 43, 43, 54, 54, 61, 61, 67, 67, 70, 70, 75, 75, 92, 92, 103, 103, 108, 108, 125, 125, 135, 135, 243, 243, 284, 284, 369, 369, 414, 414, 448, 448, 492, 492, 518, 518, 551, 551, 596, 596, 919, 919, 935, 935, 940, 940, 949, 949, 1006, 1006, 1011, 1011, 1024, 1024, 1038, 1038, 1083, 1083, 1102, 1102, 1152, 1152, 1180, 1180, 1220, 1220, 1293, 1293, 1326, 1326, 1402, 1402, 2480, 2480, 2487, 2487, 2749, 2749, 2774, 2774], "q = (0, 0, 1/2)": [-183, -183, 36, 36, 40, 40, 48, 48, 60, 60, 70, 70, 76, 76, 82, 82, 89, 89, 103, 103, 108, 108, 133, 133, 141, 141, 243, 243, 296, 296, 369, 369, 415, 415, 452, 452, 502, 502, 511, 511, 553, 553, 596, 596, 918, 918, 939, 939, 940, 940, 944, 944, 1006, 1006, 1011, 1011, 1024, 1024, 1038, 1038, 1086, 1086, 1099, 1099, 1152, 1152, 1170, 1170, 1241, 1241, 1294, 1294, 1326, 1326, 1405, 1405, 2481, 2481, 2487, 2487, 2749, 2749, 2782, 2782]}, "dispersion_cm-1": {"(ζ, 0, 0)": {"ζ = 0": [-415, 0, 0, 0, 36, 44, 49, 51, 57, 62, 65, 68, 75, 78, 78, 84, 86, 89, 105, 107, 112, 126, 137, 150, 161, 211, 222, 230, 234, 365, 385, 406, 422, 439, 444, 459, 503, 509, 516, 537, 551, 597, 597, 886, 917, 924, 932, 935, 941, 951, 953, 953, 1005, 1006, 1007, 1014, 1028, 1029, 1031, 1054, 1071, 1100, 1108, 1120, 1152, 1156, 1166, 1179, 1216, 1243, 1287, 1302, 1308, 1319, 1393, 1401, 2480, 2483, 2484, 2487, 2692, 2693, 2777, 2797], "ζ = 1/2*": [-425, 17, 21, 28, 35, 38, 50, 56, 62, 63, 70, 71, 73, 77, 78, 79, 83, 93, 109, 109, 112, 126, 138, 151, 158, 213, 222, 229, 235, 360, 380, 407, 424, 439, 442, 458, 496, 512, 513, 539, 554, 595, 597, 800, 919, 921, 932, 935, 942, 946, 949, 950, 1006, 1006, 1009, 1012, 1024, 1025, 1035, 1049, 1067, 1086, 1102, 1122, 1153, 1155, 1172, 1174, 1222, 1234, 1283, 1296, 1313, 1330, 1393, 1402, 2479, 2483, 2486, 2487, 2690, 2696, 2780, 2806], "ζ = 1": [-479, -74, 20, 24, 40, 46, 48, 49, 52, 63, 67, 67, 70, 73, 76, 83, 86, 94, 107, 107, 108, 130, 138, 152, 152, 216, 217, 230, 235, 361, 390, 407, 410, 429, 445, 465, 499, 517, 520, 522, 528, 566, 596, 598, 914, 915, 930, 935, 943, 949, 951, 955, 1004, 1004, 1012, 1014, 1023, 1029, 1030, 1035, 1071, 1076, 1104, 1114, 1155, 1157, 1176, 1188, 1210, 1218, 1293, 1302, 1303, 1318, 1392, 1400, 2478, 2482, 2487, 2488, 2689, 2697, 2783, 2818]}, "(0, ζ, 0)": {"ζ = 0": [-415, -106, 0, 0, 0, 36, 44, 49, 57, 62, 65, 75, 75, 75, 84, 86, 86, 88, 105, 107, 112, 126, 129, 150, 165, 208, 216, 222, 230, 247, 367, 385, 406, 434, 444, 454, 467, 509, 516, 520, 541, 551, 597, 598, 910, 917, 932, 935, 939, 949, 953, 958, 1005, 1005, 1011, 1014, 1023, 1029, 1031, 1033, 1070, 1071, 1107, 1120, 1152, 1166, 1167, 1185, 1207, 1216, 1295, 1302, 1308, 1308, 1393, 1401, 2480, 2481, 2487, 2488, 2691, 2693, 2797, 2824], "ζ = 1/2*": [-457, -79, 10, 22, 34, 35, 44, 51, 57, 61, 66, 71, 72, 79, 80, 85, 87, 89, 107, 107, 110, 130, 131, 151, 160, 215, 216, 231, 232, 358, 363, 388, 406, 431, 445, 466, 466, 512, 517, 521, 538, 555, 596, 598, 911, 916, 932, 933, 942, 949, 953, 957, 1004, 1005, 1011, 1014, 1023, 1030, 1031, 1033, 1070, 1073, 1105, 1117, 1153, 1160, 1173, 1187, 1209, 1216, 1294, 1302, 1305, 1314, 1393, 1401, 2479, 2482, 2487, 2488, 2690, 2695, 2790, 2821], "ζ = 1": [-479, -74, 20, 24, 40, 46, 48, 49, 52, 63, 67, 67, 70, 73, 76, 83, 86, 94, 107, 107, 108, 130, 138, 152, 152, 216, 217, 230, 235, 361, 390, 407, 410, 429, 445, 465, 499, 517, 520, 522, 528, 566, 596, 598, 914, 915, 930, 935, 943, 949, 951, 955, 1004, 1004, 1012, 1014, 1023, 1029, 1030, 1035, 1071, 1076, 1104, 1114, 1155, 1157, 1176, 1188, 1210, 1218, 1293, 1302, 1303, 1318, 1392, 1400, 2478, 2482, 2487, 2488, 2689, 2697, 2783, 2818]}, "(0, 0, ζ)": {"ζ = 0": [-415, 0, 0, 0, 36, 39, 44, 49, 57, 62, 65, 68, 75, 78, 84, 85, 86, 88, 105, 107, 112, 126, 132, 150, 161, 211, 222, 230, 241, 365, 385, 406, 418, 437, 444, 459, 503, 509, 516, 540, 551, 576, 597, 597, 910, 917, 932, 935, 940, 941, 953, 953, 1005, 1006, 1007, 1014, 1028, 1029, 1031, 1035, 1071, 1076, 1100, 1120, 1152, 1156, 1166, 1179, 1216, 1252, 1287, 1302, 1308, 1352, 1401, 1412, 2480, 2484, 2484, 2487, 2693, 2766, 2777, 2797], "ζ = 1/4*": [-364, -16, 15, 24, 33, 46, 48, 50, 62, 65, 65, 67, 74, 79, 80, 85, 89, 90, 103, 106, 109, 122, 131, 137, 151, 205, 227, 242, 244, 365, 378, 396, 408, 428, 448, 457, 500, 510, 511, 530, 552, 556, 596, 596, 913, 918, 935, 937, 940, 940, 948, 949, 1005, 1007, 1009, 1012, 1025, 1027, 1035, 1036, 1075, 1083, 1096, 1114, 1152, 1154, 1166, 1176, 1226, 1250, 1288, 1300, 1314, 1343, 1402, 1409, 2480, 2483, 2485, 2488, 2712, 2771, 2772, 2793], "ζ = 1/2": [-183, -183, 36, 36, 40, 40, 48, 48, 60, 60, 70, 70, 76, 76, 82, 82, 89, 89, 103, 103, 108, 108, 133, 133, 141, 141, 243, 243, 296, 296, 369, 369, 415, 415, 452, 452, 502, 502, 511, 511, 553, 553, 596, 596, 918, 918, 939, 939, 940, 940, 944, 944, 1006, 1006, 1011, 1011, 1024, 1024, 1038, 1038, 1086, 1086, 1099, 1099, 1152, 1152, 1170, 1170, 1241, 1241, 1294, 1294, 1326, 1326, 1405, 1405, 2481, 2481, 2487, 2487, 2749, 2749, 2782, 2782]}}, "density_of_states": {"bin_width_cm-1": 200, "percent_of_modes": [28, 7, 14, 0, 10, 19, 8, 2, 0, 0, 0, 0, 5, 4, 1], "percent_imaginary": 2.2}, "mean_frequency_cm-1": null, "zero_point_energy_meV_per_atom": null, "vibrational_entropy_J_per_K_mol_atoms": null, "isochoric_heat_capacity_J_per_K_mol_atoms": null}, "structure": {"cell": {"a": 10.235, "b": 12.148, "c": 6.894, "beta": 119.06}, "sites": [["Cs", "4e", 0, 0.182, 0.25], ["H", "4e", 0, 0.9011, 0.25], ["H", "8f", 0.1396, 0.3449, 0.8696], ["H", "8f", 0.1879, 0.4325, 0.404], ["P", "8f", 0.2329, 0.4049, 0.0609], ["O", "8f", 0.1129, 0.0984, 0.9245], ["O", "8f", 0.1712, 0.4742, 0.518], ["O", "8f", 0.225, 0.3587, 0.2572]], "relaxed_in": "r²SCAN", "starting_structure": "a calculated one from the Materials Cloud three-dimensional crystals database, as copied in the data set Massive Atomic Diversity"}, "ground_state": {"method": "r²SCAN", "program": "our DFT code", "energy_above_hull_meV_per_atom": 19, "magnetic_order": "none"}, "notes_on_the_results": {"notes": ["For the interpolation, each force constant, apart from the dipoles' part, which is summed by Ewald's method, is shared among its pair's periodic images, with weights that fall as the seventh power of their distance, and the shares are then adjusted to meet Born and Huang's conditions of rotational invariance and zero stress. That leaves the modes at the superlattice's own wavevectors as they were calculated.", "There are imaginary modes at 6 of the 6 wavevectors that were calculated. The lowest calculated mode is 479i cm⁻¹ at the zone-boundary point q = (1, 0, 0) ≡ (0, 1, 0). It has 72% of its kinetic energy on H, 16% on O and 11% on P. H moves furthest. So the crystal would distort at 0 K, unless zero-point motion prevents it. Heat can make such a structure stable, which harmonic phonons can't show.", "The sums over the modes don't count as values, since they need every mode to be real. With every imaginary mode, which is 2.2% of all, taken as a real one of the same size, the sums over the zone give a mean frequency of 792 cm⁻¹, a zero-point energy of 147.3 meV per atom, and at 298 K an entropy of 18.1 and a heat capacity of 12.7 J/(K·mol of atoms). The lowest gap in the spectrum runs from 886 to 910 cm⁻¹.", "The dispersion's lines are in the reciprocal axes of the conventional cell, and run from Γ up to the wave that doubles the primitive cell. A point with * is interpolated, which is least sure for the lowest branches, and can make a real mode imaginary, or an imaginary one real. At ζ = 0 the longitudinal modes have their shift for that direction."]}, "run_times": {"this_property": ["Our DFT code, r²SCAN single point (28 atoms, 32 k-points): 22 s on 4 vCPUs (AMD EPYC).", "Our DFT code, r²SCAN single point, 192 runs: from 4 s (28 atoms, 32 k-points) to 49 s (56 atoms, 16 k-points) on 16 vCPUs, summing to 45 min.", "Our DFT code, r²SCAN DFPT permittivity and Born charges with their ground state (28 atoms, 36 k-points, further k-points of its own for the field's response): 15 s on 16 vCPUs (AMD EPYC).", "phonopy, phonon spectrum and thermal properties from given force constants (28 atoms): 9 s on 4 vCPUs (AMD EPYC).", "phonopy, phonon spectrum and thermal properties from given force constants (28 atoms): 66 s on 1 vCPU (Intel Xeon).", "phonopy, phonon density of states from given force constants (28 atoms): 18 s on 1 vCPU (Intel Xeon).", "phonopy, phonon dispersion from given force constants (28 atoms): 1 s on 1 vCPU (Intel Xeon).", "Together these used 12 vCPU-hours."]}}